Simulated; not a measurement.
{"material": "Pb(001) on Ca-ended CaZrO₃(010) (orthorhombic perovskite structure)", "family": "metal films on oxides and halides", "design": {"metal": "Pb(001)", "substrate": "CaZrO3(010):Ca"}, "interface": "Pb(001) on Ca-ended CaZrO₃(010) (orthorhombic perovskite structure)", "metal_structure": "fcc", "model": "A clean film on a clean face, at 0 K. It is strained to a common cell with at least six of its atoms to a layer, and never to a smaller one or a multiple of that, even where the two lattices match, so it usually meets the face at many different sites. The work of adhesion is the work to part them, or twice the metal's surface energy if that is less. The contact angle follows from it by the Young–Dupré equation.", "method": "r²SCAN+rVV10 with PAW at 450 eV, in the DFT code. The learned potential PET-MAD searched for the face's reconstruction and the film's placing, and DFT relaxed the lowest that it found, with the ceramic's lower half held and the film's outer layers rigid. There is no dipole correction. Each material's crystal and surface energy, and an insulator's band edges, were calculated once beforehand, and aren't among this design's timed runs.", "check_against_measurements": {"summary": "The work of adhesion was compared with published wetting, mostly read at second hand (Harding 1970, Ogino 1973, Li 1992, Gladkikh 2015, and others). Nearly all is of liquid drops, whose works were divided by 0.78, the median ratio of the liquids' measured tensions to the calculated surface energies. On 46 pairs, changes were 0.73 J/m² off, against 0.84 for predicting none, but changes of substrate alone were no better than predicting none, and Fe, Co and Ni on silica came out about 1 J/m² too low. So the least change is supported only for a change of metal. A single contact angle, fitted to all pairs, does better, at 0.60. Pairs that reacted in the laboratory were left out, though some are allowed here, such as Ti on MgO. The angle was not scored, and the height and the barrier are unchecked. Three pairs that were found later, on Y₂O₃ and BaTiO₃, were missed by 0.4 to 0.6 J/m², and leave those figures nearly as they are. Only 16 of the listed crystals were compared, so the rest are unchecked, as are films of Sb, Bi and compounds.", "properties": {"work of adhesion": {"bar": "missed, with an error in a change of 0.73 J/m² where at most 0.45 was allowed, and 73% of signs right where 80% were needed", "least_change_taken_as_resolved": "0.8 J/m²"}}, "failed": {"a work of adhesion's change between two substrates": "an error in a change of 0.68 J/m², against a bar of 0.45 and 0.60 for predicting no change"}}, "warnings": ["This face's ending names its highest atoms, or an ionic crystal's highest cation, which needn't make up its whole outer plane.", "To fit the cell, the film is strained by over 7% in one direction, far more than a thick film would hold. The work to part is that strained film's, while the metal's surface energy, which sets the contact angle and caps the work of adhesion, is the unstrained one."], "caution": "Some of these results are doubtful; see the notes after them.", "work_of_adhesion_J_per_m2": 0.55, "work_to_part_J_per_m2": 0.55, "work_to_part_before_sides_relax_J_per_m2": 0.72, "work_to_part_by_PET_MAD_J_per_m2": 0.36, "given_back_as_sides_relax_J_per_m2": {"film": 0.12, "ceramic": 0.06}, "contact_angle_degrees": 80, "metal_surface_energy_J_per_m2": 0.47, "ceramic_surface_energy_mean_of_both_faces_J_per_m2": 1.48, "first_layer_above_highest_ceramic_atom_angstrom": 2.7, "first_layer_to_nearest_ceramic_atom": {"Pb–Ca": {"least_angstrom": 3.43, "mean_angstrom": 3.48, "film_atoms": 8, "film_atoms_near_the_least": 8, "near_means_within_angstrom": 0.35}, "Pb–O": {"least_angstrom": 2.39, "mean_angstrom": 3.11, "film_atoms": 8, "film_atoms_near_the_least": 4, "near_means_within_angstrom": 0.35}, "Pb–Zr": {"least_angstrom": 4.07, "mean_angstrom": 4.85, "film_atoms": 8, "film_atoms_near_the_least": 1, "near_means_within_angstrom": 0.35}}, "in_the_top_angstrom_of_a_cell_of_the_bare_face": "2 O and 2 Ca", "area_angstrom2": 96.1, "film_principal_strains": [0.079, -0.0929], "angle_as_laid_between_film_shortest_in_plane_bond_and_face_shortest_repeat_degrees": 22.5, "k_mesh": [3, 2, 1], "electron_barrier_with_HSE06_edges_eV": 2.23, "ceramic_HSE06_gap_on_its_mesh_eV": 5.66, "barrier_range_over_the_middle_atoms_eV": 0.17, "barrier_definition": "The bulk's HSE06 conduction edge, lined up on the electrostatic potential at the slab's middle atoms, less the slab's r²SCAN+rVV10 Fermi level. The range is the span of those atoms' line-ups. That span is between single sites of a thin, relaxed slab, and isn't the mean's error. In 173 test designs the innermost atoms alone moved the mean by at most about 0.25 eV.", "bulk_HSE06_and_r2SCAN_edges_seconds_on_16_CPUs": 69, "crystals": ["CaZrO₃ is indexed in Pnma, with a = 5.755 Å, b = 7.991 Å, c = 5.565 Å, as DFT relaxed it. It started from the Crystallography Open Database's entry 1532747, which PET-MAD relaxed first."], "structure_relaxed_by_PET_MAD": {"cell_angstrom": [[5.565, 5.755, 0.0], [-11.13, 5.755, 0.0], [0.0, 0.0, 36.081]], "elements": ["Ca", "Ca", "Ca", "Ca", "Ca", "Ca", "O", "O", "O", "O", "O", "O", "O", "O", "O", "O", "O", "O", "Zr", "Zr", "Zr", "Zr", "Zr", "Zr", "O", "O", "O", "O", "O", "O", "Ca", "Ca", "Ca", "Ca", "Ca", "Ca", "O", "O", "O", "O", "O", "O", "O", "O", "O", "O", "O", "O", "Zr", "Zr", "Zr", "Zr", "Zr", "Zr", "O", "O", "O", "O", "O", "O", "Ca", "Ca", "Ca", "Ca", "Ca", "Ca", "O", "O", "O", "O", "O", "O", "O", "O", "O", "O", "O", "O", "Zr", "Zr", "Zr", "Zr", "Zr", "Zr", "O", "O", "O", "O", "O", "O", "Ca", "Ca", "Ca", "Ca", "Ca", "Ca", "O", "O", "O", "O", "O", "O", "O", "O", "O", "O", "O", "O", "Zr", "Zr", "Zr", "Zr", "Zr", "Zr", "O", "O", "O", "O", "O", "O", "Pb", "Pb", "Pb", "Pb", "Pb", "Pb", "Pb", "Pb", "Pb", "Pb", "Pb", "Pb", "Pb", "Pb", "Pb", "Pb", "Pb", "Pb", "Pb", "Pb", "Pb", "Pb", "Pb", "Pb", "Pb", "Pb", "Pb", "Pb", "Pb", "Pb", "Pb", "Pb"], "positions_angstrom": [[-2.697, 5.464, 19.757], [-8.319, 5.379, 19.77], [2.831, 5.399, 19.765], [-0.077, 8.304, 19.847], [-5.572, 8.281, 19.815], [-0.068, 2.55, 19.679], [-2.243, 3.179, 19.89], [-2.188, 8.917, 19.806], [-7.718, 8.928, 19.856], [-0.58, 0.28, 19.887], [-0.546, 6.045, 19.86], [-6.163, 6.048, 19.865], [1.732, 6.881, 18.36], [-3.866, 6.889, 18.369], [-9.427, 6.903, 18.382], [-4.522, 3.995, 18.374], [-4.496, 9.77, 18.383], [1.104, 4.029, 18.364], [-2.813, 2.875, 17.917], [-2.772, 8.62, 17.918], [2.8, 2.857, 17.909], [-5.577, 5.739, 17.926], [-5.561, 11.487, 17.918], [0.016, 5.761, 17.911], [-1.725, 4.653, 17.494], [-7.298, 4.657, 17.431], [3.842, 4.658, 17.463], [-1.053, 1.79, 17.5], [-1.065, 7.51, 17.429], [-6.618, 7.527, 17.446], [2.844, 6.05, 15.871], [-2.717, 6.051, 15.882], [-8.284, 6.047, 15.85], [-0.062, 3.169, 15.876], [-5.635, 3.18, 15.864], [-5.619, 8.919, 15.861], [-3.376, 2.633, 15.89], [-3.384, 8.376, 15.863], [2.19, 2.626, 15.882], [-4.967, 5.504, 15.881], [-10.541, 5.51, 15.891], [0.599, 5.497, 15.875], [-1.098, 1.717, 14.35], [-1.092, 7.475, 14.332], [-6.662, 7.474, 14.335], [-1.684, 4.594, 14.348], [-7.248, 4.596, 14.329], [3.877, 4.598, 14.339], [-5.56, 5.752, 13.881], [-11.132, 5.75, 13.879], [-0.0, 5.751, 13.88], [-2.781, 2.874, 13.879], [-2.783, 8.625, 13.878], [2.783, 2.875, 13.878], [-4.469, 4.015, 13.43], [-4.476, 9.775, 13.433], [1.093, 4.015, 13.425], [1.695, 6.892, 13.436], [-3.876, 6.894, 13.418], [-9.44, 6.893, 13.435], [-2.859, 5.455, 11.866], [-8.423, 5.455, 11.866], [2.706, 5.455, 11.866], [0.076, 8.333, 11.866], [-5.488, 8.333, 11.866], [0.076, 2.578, 11.866], [-2.178, 3.12, 11.866], [-2.177, 8.875, 11.866], [-7.742, 8.875, 11.866], [4.96, 5.998, 11.866], [-0.605, 5.998, 11.866], [-6.17, 5.998, 11.866], [1.654, 6.937, 10.366], [-3.911, 6.937, 10.366], [-9.476, 6.937, 10.366], [-4.437, 4.059, 10.365], [-4.437, 9.814, 10.365], [1.128, 4.059, 10.365], [-2.78, 2.863, 9.888], [-2.78, 8.618, 9.888], [-8.345, 8.618, 9.888], [-5.567, 5.741, 9.888], [-5.567, 11.496, 9.888], [-0.002, 5.741, 9.888], [-1.666, 4.584, 9.385], [-7.23, 4.584, 9.385], [3.899, 4.584, 9.385], [-1.117, 1.706, 9.384], [-1.117, 7.461, 9.384], [-6.682, 7.461, 9.384], [2.939, 6.009, 7.749], [-2.625, 6.009, 7.749], [-8.19, 6.009, 7.749], [-0.157, 3.131, 7.749], [-5.721, 3.131, 7.749], [-5.721, 8.887, 7.749], [-3.417, 2.656, 7.872], [-3.417, 8.412, 7.872], [2.148, 2.656, 7.872], [-4.93, 5.534, 7.872], [-10.495, 5.534, 7.872], [0.634, 5.534, 7.872], [-1.201, 1.574, 6.319], [-1.201, 7.33, 6.319], [-6.766, 7.33, 6.319], [-1.581, 4.452, 6.319], [-7.146, 4.452, 6.319], [3.983, 4.452, 6.319], [-5.436, 5.768, 5.963], [-11.0, 5.768, 5.963], [0.129, 5.768, 5.963], [-2.911, 2.89, 5.963], [-2.911, 8.645, 5.963], [2.654, 2.89, 5.963], [-4.491, 3.999, 5.5], [-4.492, 9.754, 5.5], [1.073, 3.999, 5.5], [1.71, 6.876, 5.5], [-3.855, 6.876, 5.5], [-9.42, 6.876, 5.5], [2.587, 12.285, 23.127], [-0.672, 11.512, 22.573], [-3.56, 9.748, 22.896], [-3.086, 13.853, 22.053], [-5.909, 11.893, 22.403], [-10.749, 10.882, 22.254], [-7.709, 14.634, 22.38], [0.318, 8.282, 23.28], [-0.584, 5.822, 25.396], [1.413, 10.485, 25.521], [-1.982, 8.904, 25.564], [0.114, 13.678, 25.203], [-2.91, 12.072, 25.194], [-7.878, 9.983, 24.443], [-5.287, 14.229, 25.01], [-8.44, 13.031, 25.435], [2.522, 12.482, 28.104], [-0.956, 11.043, 28.104], [-4.434, 9.604, 28.104], [-2.347, 13.92, 28.104], [-5.825, 12.482, 28.104], [-9.303, 11.043, 28.104], [-7.216, 15.359, 28.104], [0.435, 8.165, 28.104], [-0.608, 6.007, 30.581], [1.478, 10.323, 30.581], [-1.999, 8.885, 30.581], [0.087, 13.201, 30.581], [-3.391, 11.762, 30.581], [-6.869, 10.323, 30.581], [-4.782, 14.64, 30.581], [-8.26, 13.201, 30.581]]}, "structure_relaxed_by_DFT": {"cell_angstrom": [[5.565, 5.755, 0.0], [-11.13, 5.755, 0.0], [0.0, 0.0, 36.081]], "elements": ["Ca", "Ca", "Ca", "Ca", "Ca", "Ca", "O", "O", "O", "O", "O", "O", "O", "O", "O", "O", "O", "O", "Zr", "Zr", "Zr", "Zr", "Zr", "Zr", "O", "O", "O", "O", "O", "O", "Ca", "Ca", "Ca", "Ca", "Ca", "Ca", "O", "O", "O", "O", "O", "O", "O", "O", "O", "O", "O", "O", "Zr", "Zr", "Zr", "Zr", "Zr", "Zr", "O", "O", "O", "O", "O", "O", "Ca", "Ca", "Ca", "Ca", "Ca", "Ca", "O", "O", "O", "O", "O", "O", "O", "O", "O", "O", "O", "O", "Zr", "Zr", "Zr", "Zr", "Zr", "Zr", "O", "O", "O", "O", "O", "O", "Ca", "Ca", "Ca", "Ca", "Ca", "Ca", "O", "O", "O", "O", "O", "O", "O", "O", "O", "O", "O", "O", "Zr", "Zr", "Zr", "Zr", "Zr", "Zr", "O", "O", "O", "O", "O", "O", "Pb", "Pb", "Pb", "Pb", "Pb", "Pb", "Pb", "Pb", "Pb", "Pb", "Pb", "Pb", "Pb", "Pb", "Pb", "Pb", "Pb", "Pb", "Pb", "Pb", "Pb", "Pb", "Pb", "Pb", "Pb", "Pb", "Pb", "Pb", "Pb", "Pb", "Pb", "Pb"], "positions_angstrom": [[-2.698, 5.47, 19.687], [-8.312, 5.347, 19.708], [2.858, 5.408, 19.715], [-0.084, 8.283, 19.774], [-5.536, 8.27, 19.77], [-0.083, 2.56, 19.626], [-2.239, 3.197, 19.858], [-2.192, 8.902, 19.778], [-7.69, 8.928, 19.857], [-0.582, 0.317, 19.857], [-0.56, 6.048, 19.814], [-6.165, 6.052, 19.846], [1.732, 6.895, 18.344], [-3.878, 6.906, 18.343], [-9.418, 6.918, 18.379], [-4.516, 4.014, 18.355], [-4.488, 9.784, 18.363], [1.117, 4.035, 18.352], [-2.813, 2.884, 17.892], [-2.769, 8.619, 17.886], [2.804, 2.86, 17.886], [-5.581, 5.744, 17.904], [-5.554, 11.501, 17.917], [0.021, 5.76, 17.894], [-1.723, 4.666, 17.462], [-7.309, 4.679, 17.421], [3.838, 4.677, 17.477], [-1.05, 1.81, 17.472], [-1.054, 7.528, 17.408], [-6.608, 7.548, 17.433], [2.86, 6.064, 15.866], [-2.711, 6.06, 15.854], [-8.282, 6.057, 15.828], [-0.068, 3.183, 15.855], [-5.638, 3.191, 15.839], [-5.622, 8.938, 15.845], [-3.381, 2.645, 15.875], [-3.388, 8.389, 15.848], [2.195, 2.641, 15.88], [-4.967, 5.516, 15.87], [-10.543, 5.529, 15.882], [0.614, 5.507, 15.859], [-1.096, 1.729, 14.337], [-1.092, 7.483, 14.322], [-6.659, 7.486, 14.327], [-1.683, 4.603, 14.336], [-7.249, 4.605, 14.322], [3.878, 4.606, 14.34], [-5.559, 5.759, 13.876], [-11.13, 5.758, 13.877], [0.006, 5.757, 13.876], [-2.783, 2.88, 13.872], [-2.784, 8.631, 13.871], [2.783, 2.884, 13.873], [-4.474, 4.016, 13.423], [-4.479, 9.776, 13.424], [1.092, 4.014, 13.414], [1.697, 6.897, 13.419], [-3.871, 6.894, 13.409], [-9.433, 6.894, 13.433], [-2.859, 5.455, 11.866], [-8.423, 5.455, 11.866], [2.706, 5.455, 11.866], [0.076, 8.333, 11.866], [-5.488, 8.333, 11.866], [0.076, 2.578, 11.866], [-2.178, 3.12, 11.866], [-2.177, 8.875, 11.866], [-7.742, 8.875, 11.866], [4.96, 5.998, 11.866], [-0.605, 5.998, 11.866], [-6.17, 5.998, 11.866], [1.654, 6.937, 10.366], [-3.911, 6.937, 10.366], [-9.476, 6.937, 10.366], [-4.437, 4.059, 10.365], [-4.437, 9.814, 10.365], [1.128, 4.059, 10.365], [-2.78, 2.863, 9.888], [-2.78, 8.618, 9.888], [-8.345, 8.618, 9.888], [-5.567, 5.741, 9.888], [-5.567, 11.496, 9.888], [-0.002, 5.741, 9.888], [-1.666, 4.584, 9.385], [-7.23, 4.584, 9.385], [3.899, 4.584, 9.385], [-1.117, 1.706, 9.384], [-1.117, 7.461, 9.384], [-6.682, 7.461, 9.384], [2.939, 6.009, 7.749], [-2.625, 6.009, 7.749], [-8.19, 6.009, 7.749], [-0.157, 3.131, 7.749], [-5.721, 3.131, 7.749], [-5.721, 8.887, 7.749], [-3.417, 2.656, 7.872], [-3.417, 8.412, 7.872], [2.148, 2.656, 7.872], [-4.93, 5.534, 7.872], [-10.495, 5.534, 7.872], [0.634, 5.534, 7.872], [-1.201, 1.574, 6.319], [-1.201, 7.33, 6.319], [-6.766, 7.33, 6.319], [-1.581, 4.452, 6.319], [-7.146, 4.452, 6.319], [3.983, 4.452, 6.319], [-5.436, 5.768, 5.963], [-11.0, 5.768, 5.963], [0.129, 5.768, 5.963], [-2.911, 2.89, 5.963], [-2.911, 8.645, 5.963], [2.654, 2.89, 5.963], [-4.491, 3.999, 5.5], [-4.492, 9.754, 5.5], [1.073, 3.999, 5.5], [1.71, 6.876, 5.5], [-3.855, 6.876, 5.5], [-9.42, 6.876, 5.5], [2.477, 12.35, 22.937], [-0.731, 11.31, 22.529], [-3.991, 9.751, 22.788], [-3.0, 13.817, 21.91], [-6.028, 12.166, 22.506], [-10.559, 10.776, 22.267], [-7.721, 14.838, 22.339], [0.464, 8.209, 23.156], [-0.587, 5.894, 25.182], [1.505, 10.432, 25.347], [-2.08, 8.866, 25.181], [0.065, 13.418, 25.066], [-3.033, 11.92, 25.057], [-7.692, 10.012, 24.192], [-5.104, 14.374, 24.998], [-8.23, 13.074, 25.298], [2.505, 12.485, 27.872], [-0.973, 11.046, 27.872], [-4.451, 9.608, 27.872], [-2.364, 13.924, 27.872], [-5.842, 12.485, 27.872], [-9.32, 11.046, 27.872], [-7.233, 15.363, 27.872], [0.418, 8.169, 27.872], [-0.625, 6.01, 30.349], [1.462, 10.327, 30.349], [-2.016, 8.888, 30.349], [0.07, 13.205, 30.349], [-3.408, 11.766, 30.349], [-6.886, 10.327, 30.349], [-4.799, 14.643, 30.349], [-8.277, 13.205, 30.349]]}, "notes_on_the_results": {"warnings": ["The first layer's atoms have moved sideways against one another by 0.6 Å in rms, so that layer has turned or rearranged under the rest of the film, and the results are for that structure. In PET-MAD this placing takes 0.36 J/m² to part, against a median of 0.35 for all 16."]}, "run_times": ["search of a film's placings with PET-MAD (152 atoms): 181 s on 16 vCPUs (AMD EPYC).", "r²SCAN+rVV10 relaxation of a slab, 5 runs (32 to 152 atoms): 35 to 409 s each on 16 vCPUs (AMD EPYC, Intel Xeon).", "r²SCAN+rVV10 levels of a slab (152 atoms): 91 s on 16 vCPUs (AMD EPYC)."]}